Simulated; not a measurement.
{"property": "core-level binding energies and their shifts (XPS)", "surface": "Ru(0001), with a quarter layer of O in hcp hollows (2×2)", "species": "SiH3(NEt2) ((diethylamino)silane), after a reaction on the surface. It is split into C4H11NSi (bonded to the surface's O and Ru) and 2 × H (bonded to the surface's Ru). Within the adsorbate 2 Si–H bonds opened. Within the slab 2 Ru–O bonds opened.", "structure_from": "r²SCAN+rVV10 in our DFT code relaxed it, after a search with a learned potential. That search was for the whole adsorbate and met this product on the way, so other products may lie lower, and the barrier to it wasn't calculated. In that functional it lies at -3.45 eV from the clean slab and the free adsorbate.", "series": ["Core levels of the products of the adsorption of the monoaminosilanes on Ru(0001), with a quarter layer of O in hcp hollows (2×2), changing the amino group", "Core levels of the products of the adsorption of SiH3(NEt2) on the metals, nitrides and oxides that meet in selective deposition, changing the surface", "Core levels of the products of the adsorption of SiH3(NEt2) on Ru(0001), changing how the surface is ended"], "slab": "The slab was cut from the bulk crystal, with 4 atomic layers. The lowest 2 are held at the bulk's places. Here its cell has 64 Ru, 4 O, Si, 13 H, 4 C and N in all, on 1.01 nm², which makes 0.99 of the added species per nm².", "definition": "A binding energy is the energy that takes one electron out of that atom's core shell, with the other electrons relaxed and the nuclei held, as in the main line of an X-ray photoelectron spectrum (XPS). It counts from the Fermi level. For a shift from a gas, the clean face's work function is added. A shift is this line less the other, so that a positive one is a higher binding energy. Its initial-state part is the change in the depth of the shell's Kohn–Sham level without a hole, and its final-state part is the rest, which is negative where the hole is better screened. Satellites, multiplets and vibrations are left out.", "method": "Plane-wave PAW DFT in VASP 6.6.1, in r²SCAN, RPBE and PBEsol, all on that one structure, with a cutoff of 450 eV, real-space projectors, Gaussian smearing of 0.15 eV, a shifted 3×3 mesh, and the Coulomb kernel cut off across the vacuum. The PAW files are Ru, O, Si_GW, H, C and N_GW. Each energy is the difference of two self-consistent total energies, with and without the hole (ΔSCF). The hole is spherical and has no spin, and the rest of the core is frozen. The runs have no spin. The electron goes to the Fermi level. Our own classical correction, for a charge and its mirror image with the calculated dipole, takes out the repulsion of the hole's periodic images. Charges are Bader's, from critic2, and count the hole's own. They're only a rough guide to a shift, since a hole makes its atom's basin swell, and the border between two atoms of one element moves easily. So a species' gain of Bader electrons overstates what the hole draws from the slab, most of all where its atom is bonded to the surface. A bond here is a distance within about 0.4 Å of the sum of two covalent radii. For H that is 0.3 Å, so a line's fragment may be named without an H that bridges to the surface.", "scale": "The calculation gives only differences, so each functional is made to match one measured line of each element, which no shift depends on: Si 2p3/2 at 107.1 eV in SiH4 gas (our estimate from the 107.3 eV that Ozaki et al., 2016 give for Si 2p, which we take for the doublet's centre); N 1s at 405.52 eV in NH3 gas (as given by Jana and Herbert, 2023); C 1s at 290.84 eV in CH4 gas (as given by Wang and Chong, 2025); Ru 3d5/2 at 280 eV from the Fermi level in ruthenium (as given by the X-Ray Data Booklet); O 1s at 539.9 eV in H2O gas (as given by Ozaki et al., 2016).", "known_errors": "Our lab check was on faces of metals, clean and with atoms or small molecules. r²SCAN missed 19 measured shifts of the substrate's own top atoms by 0.07 eV on average, or 20% of their mean size (RPBE by 0.06 eV and PBEsol by 0.06 eV), and by 0.1 at most, and had the right sign in 15 of the 15 of 0.2 eV or more. It missed 34 binding energies by 0.20 eV on average, or 0.05% (RPBE by 0.26 eV and PBEsol by 0.27 eV), and by 0.7 at most. In a change of those from one species or surface to another it missed by 0.29 eV, or 23% of the changes' mean size. That met our own marks. It had no case like this one, with such a species on this sort of substrate, so these values' errors may be larger. On the molecules by which we chose the PAW files, r²SCAN's shifts differed on average from those of all-electron PySCF, whose whole core relaxes, by 0.18 eV for Si (7%; 6 molecules; 0.11 eV in the final-state part alone), 0.04 eV for N (1%; 8 molecules; 0.02 eV in the final-state part alone), 0.05 eV for C (1%; 10 molecules; 0.03 eV in the final-state part alone), 0.34 eV for Ru (5%; 3 molecules; 0.07 eV in the final-state part alone) and 0.03 eV for O (2%; 8 molecules; 0.05 eV in the final-state part alone). In tests on Al, Cu or Ru, a line moved by 0.02 eV on average and 0.07 at most with the holes twice as far apart, at the same coverage (6 holes, in PBEsol); by 0.01 eV on average and 0.02 at most with a finer k-mesh (6 holes, in PBEsol); by 0.04 eV on average and 0.14 at most with a cutoff of 600 eV and exact projectors (6 holes, in r²SCAN). At the top of a tall species the holes' distance moved one by 0.11 eV. No thicker slab of a metal was tested. No shift of a surface species from a free molecule was checked against measurements, and such a one also has the error of the face's vacuum level. The lines are for this coverage, and include the field of the species in the other cells. In three PBEsol tests outside metals, a quarter of the coverage moved a line by 0.14 to 0.37 eV, or 14 to 27% of the species' change to the vacuum level. A line also depends on its structure: bonds 0.02 Å shorter moved one molecule's Hf 4f by 0.22 eV.", "not_calculated": "The lines of 1 further sort of atom in or beside the species.", "substrate": {"about": "Its own lines are of a hole in a supercell of 96 atoms of the bulk crystal, at the slab's calculated lattice. The scales' crystals have lattices of their own, so even a pure metal's line can differ a little from the one that sets its scale.", "binding_energy_eV": {"Ru 3d5/2": {"r²SCAN": 279.99, "RPBE": 280.0, "PBEsol": 279.99}}, "clean_face's_work_function_eV": {"r²SCAN": 5.21, "RPBE": 5.02, "PBEsol": 5.3}, "work_function_with_the_species_in_r²SCAN_eV": 4.31}, "lines": [{"line": "Si 2p3/2", "atom": "Si1", "which_is": "Si in C4H11NSi, bonded to H and N, and to O and Ru of the surface", "atoms_like_it_with_itself": 1, "bond_lengths_ang": {"H": [1.49], "N": [1.83], "surface O": [1.63], "surface Ru": [2.41]}, "height_over_the_clean_face's_outermost_heavy_atom_ang": 1.0, "binding_energy_eV": {"r²SCAN": 100.17, "RPBE": 100.18, "PBEsol": 100.18}, "shifts": [{"from": "free SiH3(NEt2)'s Si bonded to 3 H and N", "eV": {"r²SCAN": -1.17, "RPBE": -1.28, "PBEsol": -1.03}, "initial-state_part_in_r²SCAN_eV": 1.6, "final-state_part_in_r²SCAN_eV": -2.77}], "in_r²SCAN": {"bader_charge_without_and_with_the_hole_e": [2.48, 1.87], "species'_gain_of_bader_electrons_with_the_hole": 1.18, "correction_for_the_hole's_images_already_included_eV": -0.01}}, {"line": "N 1s", "atom": "N2", "which_is": "N in C4H11NSi, bonded to 2 C and Si, and to Ru of the surface", "atoms_like_it_with_itself": 1, "bond_lengths_ang": {"C": [1.48, 1.49], "Si": [1.83], "surface Ru": [2.24]}, "height_over_the_clean_face's_outermost_heavy_atom_ang": 1.1, "binding_energy_eV": {"r²SCAN": 398.53, "RPBE": 398.59, "PBEsol": 398.72}, "shifts": [{"from": "free SiH3(NEt2)'s N bonded to 2 C and Si", "eV": {"r²SCAN": -0.22, "RPBE": -0.31, "PBEsol": -0.11}, "initial-state_part_in_r²SCAN_eV": 2.5, "final-state_part_in_r²SCAN_eV": -2.72}], "in_r²SCAN": {"bader_charge_without_and_with_the_hole_e": [-1.4, -1.28], "species'_gain_of_bader_electrons_with_the_hole": 0.63, "correction_for_the_hole's_images_already_included_eV": -0.04}}, {"line": "C 1s", "atom": "C3", "which_is": "C in C4H11NSi, bonded to 2 H, N and C", "atoms_like_it_with_itself": 2, "bond_lengths_ang": {"H": [1.1, 1.1], "N": [1.49], "C": [1.52]}, "height_over_the_clean_face's_outermost_heavy_atom_ang": 1.8, "binding_energy_eV": {"r²SCAN": 285.33, "RPBE": 285.33, "PBEsol": 285.3}, "shifts": [{"from": "free SiH3(NEt2)'s C bonded to 2 H, N and C", "eV": {"r²SCAN": -0.85, "RPBE": -0.97, "PBEsol": -0.81}, "initial-state_part_in_r²SCAN_eV": 1.36, "final-state_part_in_r²SCAN_eV": -2.21}], "in_r²SCAN": {"bader_charge_without_and_with_the_hole_e": [0.29, -0.76], "species'_gain_of_bader_electrons_with_the_hole": 0.48, "range_of_the_like_atoms'_initial-state_shifts_from_this_one_eV": [0.0, 0.12], "correction_for_the_hole's_images_already_included_eV": -0.08}}, {"line": "C 1s", "atom": "C4", "which_is": "C in C4H11NSi, bonded to 3 H and C", "atoms_like_it_with_itself": 1, "bond_lengths_ang": {"H": [1.09, 1.09, 1.09], "C": [1.52]}, "height_over_the_clean_face's_outermost_heavy_atom_ang": 3.3, "doubt": "With a hole in every cell the work function is under 2 eV, so the species probably draws too many electrons. In one such test, putting the holes twice as far apart cut those by 30%, and the line by 0.11 eV.", "binding_energy_eV": {"r²SCAN": 284.96, "RPBE": 285.04, "PBEsol": 284.95}, "shifts": [{"from": "free SiH3(NEt2)'s C bonded to 3 H and C", "eV": {"r²SCAN": -0.32, "RPBE": -0.38, "PBEsol": -0.26}, "initial-state_part_in_r²SCAN_eV": 1.24, "final-state_part_in_r²SCAN_eV": -1.56}], "in_r²SCAN": {"bader_charge_without_and_with_the_hole_e": [0.03, -1.12], "species'_gain_of_bader_electrons_with_the_hole": 0.48, "correction_for_the_hole's_images_already_included_eV": -0.29}}, {"line": "C 1s", "atom": "C5", "which_is": "C in C4H11NSi, bonded to 3 H and C", "atoms_like_it_with_itself": 1, "bond_lengths_ang": {"H": [1.09, 1.09, 1.12], "C": [1.52]}, "height_over_the_clean_face's_outermost_heavy_atom_ang": 1.7, "binding_energy_eV": {"r²SCAN": 284.5, "RPBE": 284.48, "PBEsol": 284.42}, "shifts": [{"from": "free SiH3(NEt2)'s C bonded to 3 H and C", "eV": {"r²SCAN": -0.78, "RPBE": -0.94, "PBEsol": -0.79}, "initial-state_part_in_r²SCAN_eV": 1.72, "final-state_part_in_r²SCAN_eV": -2.5}], "in_r²SCAN": {"bader_charge_without_and_with_the_hole_e": [0.08, -1.1], "species'_gain_of_bader_electrons_with_the_hole": 0.45, "correction_for_the_hole's_images_already_included_eV": -0.05}}, {"line": "Ru 3d5/2", "atom": "Ru6", "which_is": "surface Ru bonded to H and 9 Ru, and to Si of the species", "atoms_like_it_with_itself": 1, "bond_lengths_ang": {"H": [1.63], "Ru": "2.64 to 2.74", "species Si": [2.41]}, "height_over_the_clean_face's_outermost_heavy_atom_ang": -1.1, "binding_energy_eV": {"r²SCAN": 279.66, "RPBE": 279.68, "PBEsol": 279.65}, "shifts": [{"from": "the substrate's own line", "eV": {"r²SCAN": -0.33, "RPBE": -0.31, "PBEsol": -0.35}, "initial-state_part_in_r²SCAN_eV": -0.49, "final-state_part_in_r²SCAN_eV": 0.16}], "in_r²SCAN": {"bader_charge_without_and_with_the_hole_e": [-0.28, -0.57], "correction_for_the_hole's_images_already_included_eV": 0.0}}, {"line": "O 1s", "atom": "O7", "which_is": "surface O bonded to Ru, and to Si of the species", "atoms_like_it_with_itself": 1, "bond_lengths_ang": {"Ru": [2.02], "species Si": [1.63]}, "height_over_the_clean_face's_outermost_heavy_atom_ang": 0.8, "binding_energy_eV": {"r²SCAN": 529.21, "RPBE": 529.28, "PBEsol": 529.44}, "in_r²SCAN": {"bader_charge_without_and_with_the_hole_e": [-1.32, -0.85], "correction_for_the_hole's_images_already_included_eV": -0.01}}, {"line": "Ru 3d5/2", "atom": "Ru8", "which_is": "surface Ru bonded to H, O and 9 Ru", "atoms_like_it_with_itself": 2, "bond_lengths_ang": {"H": [1.88], "O": [2.02], "Ru": "2.60 to 2.82"}, "height_over_the_clean_face's_outermost_heavy_atom_ang": -1.1, "binding_energy_eV": {"r²SCAN": 279.94, "RPBE": 279.94, "PBEsol": 279.94}, "shifts": [{"from": "the substrate's own line", "eV": {"r²SCAN": -0.05, "RPBE": -0.06, "PBEsol": -0.05}, "initial-state_part_in_r²SCAN_eV": 0.05, "final-state_part_in_r²SCAN_eV": -0.1}], "in_r²SCAN": {"bader_charge_without_and_with_the_hole_e": [0.31, -0.01], "correction_for_the_hole's_images_already_included_eV": 0.0}}, {"line": "Ru 3d5/2", "atom": "Ru9", "which_is": "surface Ru bonded to 9 Ru, and to N of the species", "atoms_like_it_with_itself": 1, "bond_lengths_ang": {"Ru": "2.59 to 2.80", "species N": [2.24]}, "height_over_the_clean_face's_outermost_heavy_atom_ang": -1.1, "binding_energy_eV": {"r²SCAN": 279.95, "RPBE": 279.94, "PBEsol": 279.95}, "shifts": [{"from": "the substrate's own line", "eV": {"r²SCAN": -0.05, "RPBE": -0.05, "PBEsol": -0.04}, "initial-state_part_in_r²SCAN_eV": -0.05, "final-state_part_in_r²SCAN_eV": 0.0}], "in_r²SCAN": {"bader_charge_without_and_with_the_hole_e": [0.14, -0.16], "correction_for_the_hole's_images_already_included_eV": 0.0}}], "agreement_of_the_functionals": {"shifts_whose_sign_they_agree_on": 6, "shifts_whose_sign_they_disagree_on": 0, "other_shifts_within_0.1_eV_of_zero_in_one_or_more": 2, "their_mean_span": "0.12 eV, or 25% of the shifts' mean size"}, "clean_face's_top_atoms'_binding_energies_in_r²SCAN_eV": ["O bonded to 3 Ru, 0.0 Å deep: 530.12", "Ru bonded to O and 9 Ru, 1.1 Å deep: 280.10", "Ru bonded to 9 Ru, 1.2 Å deep: 279.49", "Ru bonded to 12 Ru, 3.2 Å deep: 280.20"], "structure": {"about": "In Å, with z along the outward normal. The atoms with lines are numbered, and the rest of the species and the slab's nearest atoms follow.", "cell_ang": [[10.788, 0.0, 0.0], [-5.394, 9.343, 0.0], [0.0, 0.0, 22.0]], "atoms": ["Si1 0.00 0.00 0.00", "N2 1.63 0.81 0.16", "C3 1.57 2.13 0.83", "C4 1.47 2.09 2.35", "C5 4.07 0.58 0.76", "Ru6 -0.94 0.81 -2.06", "O7 0.32 -1.59 -0.13", "Ru8 -2.29 -1.54 -2.07", "Ru9 1.74 0.88 -2.08", "H -0.69 0.23 1.30", "C 2.69 -0.05 0.75", "H 4.85 -0.17 0.86", "H 4.19 1.33 1.54", "H 4.26 1.17 -0.17", "H 2.70 -0.99 0.18", "H 2.41 -0.33 1.77", "H 0.69 2.66 0.43", "H 2.44 2.73 0.53", "H 2.37 1.71 2.82", "H 1.31 3.11 2.71", "H 0.62 1.48 2.68", "H -1.43 1.31 -0.60", "H -2.39 -3.11 -1.05", "Ru 0.36 -1.56 -2.16", "O -3.74 -0.70 -0.94", "Ru 4.40 0.80 -2.18", "Ru 3.10 -1.55 -2.18", "O -0.97 3.98 -0.96", "Ru 3.00 3.14 -2.12", "Ru -2.30 -3.06 -4.18", "Ru 3.06 1.61 -4.19", "Ru 0.44 3.15 -2.12", "Ru 0.39 1.60 -4.20", "Ru -0.97 -3.81 -2.08", "Ru -0.98 -0.76 -4.22", "Ru -2.33 1.61 -4.20", "Ru 1.72 -0.73 -4.20", "Ru -3.66 -0.74 -4.24", "Ru -3.69 -3.86 -2.17", "Ru -2.40 3.12 -2.08", "Ru -3.68 0.91 -2.10", "O -6.33 3.88 -0.94", "Ru -5.11 -1.56 -2.11", "Ru -4.93 3.11 -2.10", "Ru 1.73 -3.82 -2.19"]}, "run_times": ["the ground state of a slab in VASP, in PBEsol and then RPBE and then r²SCAN (87 atoms): 1,607 s on 16 vCPUs (AMD EPYC).", "a core hole of a slab in VASP, in PBEsol and then RPBE and then r²SCAN, 9 runs (87 atoms): 1,468 to 1,881 s each on 16 vCPUs (AMD EPYC, Intel Xeon)."]}